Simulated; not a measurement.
{"formula": "BaTa2O6", "space_group": "Pmma", "property": "electric field gradients and quadrupole couplings", "method": {"name": "r²SCAN", "program": "dft", "known_error": "In our tests on 74 crystals, 83 quadrupole couplings of various elements lay typically 10% from the measured ones, and within 25% four times in five, though small ones can be far off."}, "notes": ["The gradients are for atoms at rest. Vzz is the tensor's principal value of largest size. A coupling is the size of eQVzz/h, for the isotope's tabulated quadrupole moment Q (Stone, IAEA, INDC(NDS)-0833, 2021). A site's number counts its element's sites in the structure's order.", "Spin–orbit coupling is left out, which can move the gradients at and beside Ta. In our tests it moved some heavy elements' by next to nothing, and Bi's in Bi₂Se₃ by over half.", "The remaining notes are on the crystal's structure and ground state.", "In a wide-gap oxide of Ti, V, Nb, Ta, Mo or W, the gap in r²SCAN is typically 0 to 15% below the measured edge of absorption, by our tests."], "caution": "Some of these results are doubtful; see the notes after them.", "values": {"sites": {"Ba": {"Vzz_1e21_V_per_m2": 5.14, "asymmetry": 0.85, "isotope": "137Ba", "quadrupole_coupling_size_MHz": 29.3, "highest_NQR_line_MHz": 16.3}, "Ta": {"Vzz_1e21_V_per_m2": 17.5, "asymmetry": 0.38, "isotope": "181Ta", "quadrupole_coupling_size_MHz": 1341, "highest_NQR_line_MHz": 283}, "O1": {"Vzz_1e21_V_per_m2": 2.28, "asymmetry": 0.61, "Vzz_axis": "at 30° to its shortest bond (to Ta)", "isotope": "17O", "quadrupole_coupling_size_MHz": 1.41, "highest_NQR_line_MHz": 0.398}, "O2": {"Vzz_1e21_V_per_m2": -3.56, "asymmetry": 0.17, "Vzz_axis": "along b", "isotope": "17O", "quadrupole_coupling_size_MHz": 2.21, "highest_NQR_line_MHz": 0.658}, "O3": {"Vzz_1e21_V_per_m2": -1.2, "asymmetry": 0.88, "Vzz_axis": "at 89° to its shortest bond (to Ta)", "isotope": "17O", "quadrupole_coupling_size_MHz": 0.744, "highest_NQR_line_MHz": 0.201}, "O4": {"Vzz_1e21_V_per_m2": -1.5, "asymmetry": 0.96, "Vzz_axis": "along b", "isotope": "17O", "quadrupole_coupling_size_MHz": 0.93, "highest_NQR_line_MHz": 0.247}}}, "structure": {"cell": {"a": 10.467, "b": 3.922, "c": 6.194}, "sites": [["Ba", "2e", 0.25, 0, 0.1848], ["Ta", "4j", 0.0759, 0.5, 0.7151], ["O", "2b", 0, 0.5, 0], ["O", "2f", 0.25, 0.5, 0.8377], ["O", "4i", 0.0815, 0, 0.7205], ["O", "4j", 0.1083, 0.5, 0.3975]], "relaxed_in": "r²SCAN", "starting_structure": "a calculated one from the Open Quantum Materials Database"}, "ground_state": {"method": "r²SCAN", "program": "dft", "energy_above_hull_meV_per_atom": 24, "magnetic_order": "none"}, "notes_on_the_results": {"notes": ["By Löwdin's projections, O1's p orbital along the axis of Vzz holds 1.60 electrons, and the two across it 1.68 each on average; O2's p orbital along the axis of Vzz holds 1.71 electrons, and the two across it 1.63 each on average; O4's p orbital along the axis of Vzz holds 1.69 electrons, and the two across it 1.65 each on average. These counts move charge from anions to cations, so they compare only between sites with like neighbours, and to about 0.03 electron. In our tests an imbalance of under 0.2 electron followed the gradient poorly.", "Where the asymmetry is near 1, Vzz's sign and axis say little.", "The remaining notes are on the crystal's structure and ground state.", "The crystal lies 24 meV per atom above another structure of this formula, one built by analogy with a form of BaNb₂O₆, in space group Pbam."]}, "run_times": {"this_property": ["r²SCAN single point with electric field gradients (18 atoms, 144 k-points): 16 s on 4 vCPUs (AMD EPYC).", "r²SCAN single point (18 atoms, 144 k-points): 14 s on 4 vCPUs (AMD EPYC).", "Together these used 2.0 vCPU-minutes."]}}